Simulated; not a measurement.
{"formula": "Pd5B", "space_group": "P2_1/c", "property": "plasma frequency and Fermi velocity", "method": {"name": "r²SCAN", "program": "The DFT code and BoltzTraP2 26.3.1", "known_error": "In our tests on 28 metals, its plasma frequencies missed the measured ones by 13% in the median and were mostly too high, most of all in the magnets Fe and FeSn, at 1.7 and 2.6 times the measured."}, "notes": ["BoltzTraP2 interpolated the bands from 3579 irreducible k-points. The sums over the Fermi surface are at 300 K, without spin–orbit coupling. The plasma frequency is Drude's, unscreened. All electrons are taken to have one mean free path λ, which isn't calculated. Correlations that make electrons heavier are left out."], "structure": {"cell": {"a": 6.346, "b": 8.156, "c": 8.996, "beta": 134.51}, "sites": [["Pd", "4e", 0.0011, 0.1259, 0.2458], ["Pd", "4e", 0.2013, 0.6167, 0.651], ["Pd", "4e", 0.2024, 0.1266, 0.6508], ["Pd", "4e", 0.3861, 0.1249, 0.0396], ["Pd", "4e", 0.4081, 0.6262, 0.0488], ["B", "4e", 0.216, 0.6334, 0.1602]], "relaxed_in": "r²SCAN", "starting_structure": "a calculated one from the Materials Project"}, "values": {"plasma_frequency_eV": 4.82, "rms_fermi_velocity_1e5_m_per_s": 6.49, "resistivity_times_mean_free_path_1e-16_ohm_m2": 14.4, "lowest_plasma_frequency_eV": 4.59, "highest_plasma_frequency_eV": 5.03, "resistivity_times_mean_free_path_along_best_axis_1e-16_ohm_m2": 13.4, "resistivity_times_mean_free_path_along_worst_axis_1e-16_ohm_m2": 15.8}, "ground_state": {"method": "r²SCAN", "program": "dft", "energy_above_hull_meV_per_atom": 0, "magnetic_order": "none"}, "notes_on_the_results": {"notes": ["The plasma frequency is 5.03 eV at 5° from the normal to the ab plane, 4.84 along b and 4.59 at 5° from a, with a root mean square of 4.82. On their own k-mesh, these sums have 0.29 states per eV and atom at the Fermi level.", "The resistivity times λ is 13.4 × 10⁻¹⁶ Ω m² at 6° from the normal to the ab plane, 14.2 along b and 15.8 at 6° from a, with a harmonic mean of 14.4."]}, "run_times": {"this_property": ["r²SCAN single point with band energies, 19 runs (24 atoms, 144 k-points): from 24 s (bands at 76 k-points) to 1.9 min (bands at 444 k-points) on 16 vCPUs (AMD EPYC), summing to 26 min.", "BoltzTraP2, band interpolation and Boltzmann transport, 4 runs (24 atoms): from 6 s (16 bands, 76 irreducible k-points) to 20 s (16 bands, 1,332 irreducible k-points) on 4 vCPUs (AMD EPYC), summing to 47 s.", "BoltzTraP2, band interpolation and Boltzmann transport (24 atoms, 16 bands, 3,579 irreducible k-points): 36 s on 32 vCPUs (Intel Xeon).", "Together these used 7.4 vCPU-hours."]}}